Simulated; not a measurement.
{"formula": "BaCa(BO3)F", "space_group": "Cm", "property": "large polarons", "method": {"name": "r²SCAN, by Fröhlich's model and Feynman's solution of it, from the band masses, the Born charges and the vibrations at Γ", "program": "dft", "known_error": "In our tests on six simple semiconductors and halides, the electrons' coupling lay within 20% of the value that follows from measurements in five (listed by Devreese, arXiv:cond-mat/0004497) and was half of it in CuCl (whose measured phonon we took from memory), and holes, edges of d or f bands and compounds of Pb, Bi or Po weren't tested."}, "notes": ["Masses are in electron masses, at the polar phonons' energy from each band edge, and α is the Fröhlich coupling. The model leaves out short-range forces, which can trap a carrier whatever its α.", "Here k is in the reciprocal vectors of the cell that is given.", "The remaining notes are on the crystal's structure and ground state.", "The gap in r²SCAN is typically 20 to 30% too narrow, by our tests."], "caution": "Some of these results are doubtful; see the notes after them.", "values": {"electron_frohlich_coupling": 3.98, "electron_polaron_binding_meV": 179, "electron_polaron_mass_m_e": 1.4, "hole_frohlich_coupling": 9.67, "hole_polaron_binding_meV": null, "hole_polaron_mass_m_e": null, "mean_longitudinal_polar_phonon_meV": 43}, "structure": {"cell": {"a": 8.764, "b": 15.894, "c": 4.416, "beta": 90.69}, "sites": [["Ba", "2a", 0, 0, 0], ["Ba", "4b", 0.0787, 0.3494, 0.9376], ["Ca", "2a", 0.3355, 0, 0.4914], ["Ca", "4b", 0.4087, 0.3056, 0.4378], ["B", "2a", 0.7095, 0, 0.4639], ["B", "4b", 0.2193, 0.1629, 0.4528], ["O", "2a", 0.5913, 0, 0.6677], ["O", "4b", 0.1203, 0.0951, 0.4674], ["O", "4b", 0.1611, 0.244, 0.4467], ["O", "4b", 0.2697, 0.4252, 0.3629], ["O", "4b", 0.3756, 0.1508, 0.4449], ["F", "2a", 0.3105, 0, 0.9903], ["F", "4b", 0.4001, 0.3069, 0.9363]], "relaxed_in": "r²SCAN", "starting_structure": "a calculated one from the Materials Project"}, "ground_state": {"method": "r²SCAN", "program": "dft", "energy_above_hull_meV_per_atom": 7, "magnetic_order": "none"}, "notes_on_the_results": {"notes": ["ε∞ is 2.81 and ε₀ is 13.1, and 1/ε∞ − 1/ε₀, as a mean over directions, is 0.279. The longitudinal polar modes that screen most lie between 18 and 160 meV. One mean stands for them only roughly.", "Electrons, at Γ: the conductivity mass is 0.56, and α uses ⟨√m⟩² = 0.56. Summed over the polar modes, α is 3.98, and with a mean phonon of 43 meV the length √(ħ/2mω) is 12.6 Å. The polaron is bound by 179 meV, and its mass is 1.4.", "Holes, at the zone-boundary point k = (0, 0, 0.5): the conductivity mass is 3.0, and α uses ⟨√m⟩² = 3.3. Summed over the polar modes, α is 9.67, and with a mean phonon of 42 meV the length √(ħ/2mω) is 5.2 Å. The polaron is bound by 540 meV, and its mass is 520. With the band's anisotropy, the coupling is taken to add to the polaron's mass as α = 10.91 would in a round band. By direction and band, the masses run from about 2.0 to 9.5 or more, so one mass stands for them only roughly. The polaron's binding and mass count as no value, since so strongly coupled a carrier may well trap itself and hop, which a large polaron's model doesn't describe.", "The remaining notes are on the crystal's structure and ground state.", "The crystal's relaxation began in space group P1 with 21 atoms in the primitive cell, and ended within 0.03 Å of the higher symmetry of space group Cm."]}, "run_times": {"this_property": ["r²SCAN DFPT Γ-point phonons, permittivity and Born charges with their ground state (21 atoms, 36 k-points, further k-points of its own for the field's response): 2.4 min on 16 vCPUs (Intel Xeon).", "r²SCAN single point with band energies, 4 runs (21 atoms, 36 k-points): from 7 s (bands at 15 k-points) to 76 s (bands at 189 k-points) on 16 vCPUs, summing to 2.6 min.", "r²SCAN single point with band energies (21 atoms, 36 k-points, bands at 1 k-point): 30 s on 4 vCPUs (Intel Xeon).", "Together these used 83 vCPU-minutes."]}}